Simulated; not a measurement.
{"title": "A matched pair for the selective deposition of Mo: MoCl₅, with AcOH as the inhibitor, on oxidised W and on SiO₂", "precursor": "MoCl₅ [molybdenum pentachloride]", "inhibitor": "AcOH [acetic acid]", "co-reactant": "H₂ [hydrogen]", "series": ["Selective deposition: MoCl₅ [molybdenum pentachloride], after AcOH [acetic acid], on two surfaces. The first is each member in turn, and the second is amorphous SiO₂ with 4.1 OH per nm²", "Selective deposition: MoCl₅ [molybdenum pentachloride], after each inhibitor, on two surfaces. The first is amorphous WO₃ with 4.1 OH per nm² (a model of tungsten's native oxide), and the second is amorphous SiO₂ with 4.1 OH per nm²"], "method": "Plane-wave PAW DFT, on periodic slabs. Learned potentials quenched any glass and proposed the poses and paths, and r²SCAN+rVV10 refined the lowest, so it gives the structures, bond lengths and charges. The other functionals' energies are single points on those structures, with hybrids only where the slab has a gap. A lower pose or path may exist, and only a few sorts of first reaction were searched. On a layer those were up to three sorts at what is left of the surface, and one attack on the inhibitor.", "known_errors": "Such calculations failed our test of whether they predict a measured selectivity. A kinetic rule, which we fixed beforehand, turned their energies into a call of growth on one surface, on the other, or with no selectivity. It was right for 22 of 50 published cases (44%), where always saying “no selectivity” is right for 25. Of the 25 selective cases it got 6 and had 3 backwards, and it called 9 of the other 25 selective. Where all the functionals agreed it was right for 19 of 38. On 24 further cases it got 11, as does that same guess. This tests the slabs, the energies and that rule together, and says nothing of any one energy's accuracy. The simpler comparisons of rates that are given here weren't tested themselves, and neither they nor the methods' agreement should be read as a forecast of whether or where a film grows. Each surface is one small, ideal patch, which is taken to stay as it is. A rate is that of the most reactive site that was found, however scarce, so a face with few such sites can seem as reactive as one with many. Steps, grain boundaries, dirt, later reactions, the precursor's decomposition in the gas and the growth of nuclei are left out, so a ratio of first steps' rates isn't a film's selectivity. This method's transition states missed our check against measurements: r²SCAN+rVV10 put 18 of 19, mostly of small molecules on silicon and metals, lower against the gas than experiments do, and was off by 0.38 eV on average (76% of their mean size, or 3.7 decades in a rate at 250 °C), and rev-vdW-DF2 by 0.30 eV (59%). A second check judged r²SCAN+rVV10's mean errors by pass marks that we fixed beforehand. Its measurements are mostly of small molecules, and its desorptions mostly of weakly bound ones, near 200 K. The 55 free-energy barriers to desorption from metals were 22% off, mostly too high, which passes, but is no better than guessing one value for all (rev-vdW-DF2 was 30% off, mostly too low, and misses). Without Au and Ag r²SCAN+rVV10's error is 32%, which would miss. The 31 on bare oxides and graphite were 18% off, which passes (rev-vdW-DF2 was 29% off, and misses). The 20 prefactors of desorption were 1.5 decades off, mostly too high, which only just passes, but is no better than guessing one value for all. The 16 free-energy barriers to a first reaction on metals were 26% off, mostly too low, which misses (rev-vdW-DF2 was 26% off, mostly too low, and misses). The 14 free-energy barriers to a layer's decomposition on metals were 51% off, mostly too high, which misses, and is no better than guessing one value for all (rev-vdW-DF2 was 50% off, and misses). The worst was four times too high, in a perfect layer that left its fragments no free site, and 3 more layers gave no value. The 10 chances that a precursor reacts at a collision were 4.2 decades off, too high in 8, which misses, and is no better than guessing one value for all (rev-vdW-DF2 was 4.0 decades off, too high in 8, and misses). About half of those references are our estimates from the dose that saturates a face, whereas the calculation is for its best site. The 12 chances that H₂ or CH₄ reacts at a collision with a metal were 1.6 decades off, too high in 12, which passes (rev-vdW-DF2 was 1.0 decades off, too high in 10, and passes). The 43 full layers' densities were 27% off, which misses. On metals the outcome was right for 42 of 43 molecules that react on heating, and 18 of 27 that leave whole, which misses. Another 5 of its slowest cases hadn't ended. No rate was checked for a precursor of Mo, Ru or Hf, on a native oxide, or for any precursor on a layer. The SiO₂ slab isn't in its lowest form. The values here count from the slab as it was prepared, unless they say otherwise.", "definitions": "Energies are electronic ones, in eV, with no zero-point term. A binding energy, a top and a reaction energy count from the surface and the molecule apart, and are negative where they lie lower. A reaction's top is its highest saddle, or what stands in for one, and its products may lie higher still. Its barrier is that top above the whole molecule's bound state, as it's given. No barrier was searched between that state and the gas or a path's start, so the desorption barrier is taken as the binding's size. A reaction's values are those of the site where its path was followed, and its product may lie lower at another. A table of the fastest reaction's rates takes each method's own fastest at each temperature. But on a layer each reaction's way in from the gas was followed too, and gives the top where it's the harder step. A layer's loss counts from the intact layer, with any co-reactant apart. It's that of one of the better-held molecules, so a weaker one may go sooner, and the last ones later. A method that has no value for it is given r²SCAN+rVV10's in the fates. Those and the uptakes are a freshly dosed layer's, before any co-reactant. A star marks what is bound to the surface, and ·H a molecule or ligand that has taken up a hydrogen.", "rates": {"about": "Rates are by transition-state theory, from each named method's energies on r²SCAN+rVV10's structures, with a value for each temperature. The spread is the range of the methods' logarithms. rev-vdW-DF2 and optB88-vdW are close kin, so their agreement shows little. Gases are ideal, with their translation, rigid rotation, symmetry number and spin. Calculated vibrations are r²SCAN+rVV10's harmonic ones, of the whole molecule and of the surface's light atoms that it engages. A small imaginary one counts as real, and any under 50 cm⁻¹ is raised to that. Vibrations from the clean face are r²SCAN+rVV10's harmonic ones for the same sort of state without the inhibitor, so they leave out any entropy that crowding takes. Estimated vibrations come from a rule of ours, which turns a gas's rigid motions into soft vibrations and is fitted to calculated ones, so their prefactors are only typical ones. On 919 calculated states, most of them outside that fit, it misses the free energy's thermal part by 12% on average (about 13-fold in a rate at 280 °C), and by far more with bulky ligands, so it's shifted to match a like calculated state where there is one. Every site is taken to cover 0.2 nm², to match the calculated one, to ignore its neighbours and to trap each molecule that strikes it while it's empty. Desorption follows from that by detailed balance. “At once” marks a constant over kT/h, about 10¹³ s⁻¹, where this theory fails and no spread is given. A reaction's rate is how fast an unreacted site is converted for good, if that were its only reaction. A product can fall back until its by-product leaves, or until a further step uses it up, which is assumed to take a second. Only the time that a site spends unreacted is counted, so a rate can exceed that step's. A layer's group that leaves as a molecule counts as lost only once it's in the gas. The rate includes the wait for a molecule, so it can't exceed the collisions, and methods that all reach that limit may still differ on the barrier. Tunnelling, other conformers and a weakly bound molecule's free gliding are left out, so the spread isn't the whole error. These are single steps on an ideal face, and not rates of growth.", "celsius": [250, 400, 550], "pressures_Pa": {"precursor": 10, "inhibitor": 100, "co-reactant": 100}}, "surfaces": {"oxidised W": {"is": "amorphous WO₃ with 4.1 OH per nm² (a model of tungsten's native oxide)", "note": "This is one patch of 1.5 nm² of one glass, whose sites differ from each other and from other patches'. All of its W is W(VI), where a real native oxide has lower oxides and the metal beneath it, which can take or give electrons.", "slab's_band_edges_from_the_vacuum_eV": {"r²SCAN+rVV10": {"highest_filled": -8.19, "lowest_empty": -5.36}, "HSE06-D3(BJ)": {"highest_filled": -8.97, "lowest_empty": -5.14}}}, "SiO₂": {"is": "amorphous SiO₂ with 4.1 OH per nm²", "note": "This is one patch of 1.5 nm² of one glass, whose sites differ from each other and from other patches'. It has strained small rings, and hollows about 5 Å deep.", "slab's_band_edges_from_the_vacuum_eV": {"r²SCAN+rVV10": {"highest_filled": -8.15, "lowest_empty": -1.93}, "HSE06-D3(BJ)": {"highest_filled": -9.09, "lowest_empty": -1.75}}}}, "precursor_on_the_clean_surfaces": {"oxidised W": {"cell": "1.46 nm², 105 atoms before the gas, 1×1 k-points and 540 eV", "doubts": ["Some of these results are doubtful; see the notes after them."], "whole_molecule": {"held_by": "1 bond between its Mo and the face's O, 2 bonds between its Cl and the face's W and 1 hydrogen bond between its Cl and the face's H", "shortest_distances_Å": {"its Mo to the face's O": 1.78, "its Cl to the face's W": 2.46, "its Cl to the face's H": 2.29}, "its_most_stretched_bond": "Mo–Cl, by 17%", "bader_charge_of_the_bound_molecule_e": -0.25, "binding_energy_eV": {"r²SCAN+rVV10": -1.43, "rev-vdW-DF2": -1.2, "optB88-vdW": -1.45, "HSE06-D3(BJ)": -1.47, "spread": "0.27 eV (19%)"}, "vibrations": "calculated", "desorption": {"log10_prefactor_per_second_at_400_C": 17.9, "log10_rate_constant_per_second": {"r²SCAN+rVV10": [5.4, 8.2, 9.9], "rev-vdW-DF2": [7.6, 9.9, 11.4], "optB88-vdW": [5.3, 8.1, 9.9], "HSE06-D3(BJ)": [5.1, 7.9, 9.7], "spread": [2.5, 2.0, 1.7]}}}, "fastest_reaction_by_r²SCAN+rVV10_at_400_C": {"equation": "O–H* + MoCl₅ → O–MoCl₄* + HCl", "doubts": ["Some of these results are doubtful; see the notes after them."], "sort": "exchange of its Cl with the face's O–H", "lengths_at_its_top_Å": {"O–H, parting": 2.55, "H–Cl, forming": 1.3, "Mo–O, forming": 1.98}, "reaction_energy_with_the_by_product_in_the_gas_eV": {"r²SCAN+rVV10": 0.18, "rev-vdW-DF2": 0.22, "optB88-vdW": 0.02, "HSE06-D3(BJ)": 0.13, "spread": "0.20 eV (111%)"}, "the_same_with_the_product_settled_to_a_lower_form_which_the_rates_do_not_use_eV": {"r²SCAN+rVV10": -0.74, "rev-vdW-DF2": -0.64, "optB88-vdW": -0.85, "HSE06-D3(BJ)": -0.67, "spread": "0.21 eV (28%)"}, "desorption_barrier_of_the_by_product_eV": {"r²SCAN+rVV10": 0.39, "rev-vdW-DF2": 0.34, "optB88-vdW": 0.4, "HSE06-D3(BJ)": 0.41, "spread": "0.07 eV (18%)"}, "vibrations": "calculated", "log10_prefactor_per_second_at_400_C": 13.8, "notes_on_the_results": {"doubts": ["Another proposed path, which might be lower, came to nothing in DFT."]}}, "other_reactions": [{"equation": "MoCl₅ → MoCl₄* + Cl*", "doubts": ["Some of these results are doubtful; see the notes after them."], "r²SCAN+rVV10": {"reaction_energy_eV": -1.09}, "notes_on_the_results": {"doubts": ["At 400 °C its product mostly falls back.", "Its saddle is very loose, or another motion's."]}}], "notes_on_the_results": {"doubts": ["D3's coefficients for W switch near these structures, by a step of about 0.13 eV for each such atom, so HSE06-D3(BJ)'s values are less sure."]}}, "SiO₂": {"whole_molecule": {"held_by": "1 bond between its Mo and the face's O and 1 hydrogen bond between its Cl and the face's H", "shortest_distances_Å": {"its Mo to the face's O": 2.28, "its Cl to the face's H": 2.11}, "bader_charge_of_the_bound_molecule_e": -0.04, "binding_energy_eV": {"r²SCAN+rVV10": -1.08, "rev-vdW-DF2": -0.9, "optB88-vdW": -1.18, "HSE06-D3(BJ)": -1.15, "spread": "0.28 eV (26%)"}, "vibrations": "calculated", "desorption": {"log10_prefactor_per_second_at_400_C": 17.6, "log10_rate_constant_per_second": {"r²SCAN+rVV10": [8.3, 10.4, 11.7], "rev-vdW-DF2": [10.0, 11.7, 12.8], "optB88-vdW": [7.4, 9.7, 11.1], "HSE06-D3(BJ)": [7.6, 9.9, 11.3], "spread": [2.6, 2.0, 1.7]}}}, "fastest_reaction_by_r²SCAN+rVV10_at_400_C": {"equation": "O–H* + MoCl₅ → O–MoCl₄* + HCl", "doubts": ["Some of these results are doubtful; see the notes after them."], "sort": "exchange of its Cl with the face's O–H", "lengths_at_its_top_Å": {"O–H, parting": 1.83, "H–Cl, forming": 1.31, "Mo–O, forming": 1.96}, "reaction_energy_with_the_by_product_in_the_gas_eV": {"r²SCAN+rVV10": -0.2, "rev-vdW-DF2": -0.15, "optB88-vdW": -0.4, "HSE06-D3(BJ)": -0.35, "spread": "0.25 eV (125%)"}, "the_same_with_the_product_settled_to_a_lower_form_which_the_rates_do_not_use_eV": {"r²SCAN+rVV10": -0.67, "rev-vdW-DF2": -0.5, "optB88-vdW": -0.65, "HSE06-D3(BJ)": -0.72, "spread": "0.22 eV (33%)"}, "desorption_barrier_of_the_by_product_eV": {"r²SCAN+rVV10": 0.34, "rev-vdW-DF2": 0.31, "optB88-vdW": 0.4, "HSE06-D3(BJ)": 0.37, "spread": "0.09 eV (26%)"}, "vibrations": "calculated", "log10_prefactor_per_second_at_400_C": 13.3, "notes_on_the_results": {"doubts": ["Another proposed path, which might be lower, came to nothing in DFT."]}}, "other_reactions": [{"equation": "MoCl₅ → MoCl₄* + Cl*", "no_result": "DFT followed it, but its top, its product or its rate was unsound, so its values are left out. As calculated it wasn't clearly faster than those that are given, though it might be."}]}}, "inhibitor_on_the_clean_surfaces": {"oxidised W": {"cell": "1.46 nm², 105 atoms before the gas, 1×1 k-points and 540 eV", "doubts": ["Some of these results are doubtful; see the notes after them."], "whole_molecule": {"held_by": "2 hydrogen bonds between its O and the face's H and 1 hydrogen bond between its H and the face's O", "shortest_distances_Å": {"its O to the face's H": 1.64, "its H to the face's O": 1.75}, "bader_charge_of_the_bound_molecule_e": 0.05, "binding_energy_eV": {"r²SCAN+rVV10": -1.14, "rev-vdW-DF2": -1.04, "optB88-vdW": -1.19, "HSE06-D3(BJ)": -0.98, "ωB97M-V": -1.08, "spread": "0.21 eV (18%)"}, "vibrations": "calculated", "desorption": {"log10_prefactor_per_second_at_400_C": 17.5, "log10_rate_constant_per_second": {"r²SCAN+rVV10": [7.6, 9.8, 11.2], "rev-vdW-DF2": [8.6, 10.6, 11.8], "optB88-vdW": [7.1, 9.5, 10.9], "HSE06-D3(BJ)": [9.2, 11.0, 12.2], "ωB97M-V": [8.2, 10.3, 11.6], "spread": [2.1, 1.5, 1.3]}}}, "fastest_reaction_by_r²SCAN+rVV10_at_400_C": {"equation": "OH* + AcOH → OAc* + H₂O", "doubts": ["Its top is the highest structure on the lowest way through all that DFT's search calculated, and may be no true saddle.", "Some of these results are doubtful; see the notes after them."], "sort": "condensation of its O–H with the face's O–H group", "lengths_at_its_top_Å": {"O–H, parting": 1.32, "H–O, forming": 1.11, "W–O, forming": 2.21}, "reaction_energy_with_the_by_product_in_the_gas_eV": {"r²SCAN+rVV10": -0.18, "rev-vdW-DF2": -0.17, "optB88-vdW": -0.26, "HSE06-D3(BJ)": -0.13, "ωB97M-V": -0.18, "spread": "0.13 eV (72%)"}, "vibrations": "calculated", "log10_prefactor_per_second_at_400_C": 12.4, "notes_on_the_results": {"doubts": ["An approximate top stands in for its transition state, so its rate is rough."]}}, "other_reactions": [{"equation": "AcOH → OAc* + H*, by O–H scission", "doubts": ["Some of these results are doubtful; see the notes after them."], "r²SCAN+rVV10": {"reaction_energy_eV": -0.91}, "notes_on_the_results": {"doubts": ["At 400 °C its product mostly falls back.", "Its saddle is DFT's version of a proposed path's top, and wasn't joined to the reactants and the product, so a higher one may lie on the way."]}}], "notes_on_the_results": {"doubts": ["D3's coefficients for W switch near these structures, by a step of about 0.13 eV for each such atom, so HSE06-D3(BJ)'s values are less sure."]}}, "SiO₂": {"whole_molecule": {"held_by": "2 hydrogen bonds between its O and the face's H and 1 hydrogen bond between its H and the face's O", "shortest_distances_Å": {"its O to the face's H": 1.74, "its H to the face's O": 1.82}, "bader_charge_of_the_bound_molecule_e": 0.03, "binding_energy_eV": {"r²SCAN+rVV10": -1.1, "rev-vdW-DF2": -1.05, "optB88-vdW": -1.18, "HSE06-D3(BJ)": -1.12, "ωB97M-V": -1.06, "spread": "0.13 eV (12%)"}, "vibrations": "calculated", "desorption": {"log10_prefactor_per_second_at_400_C": 17.6, "log10_rate_constant_per_second": {"r²SCAN+rVV10": [8.2, 10.3, 11.6], "rev-vdW-DF2": [8.7, 10.7, 11.9], "optB88-vdW": [7.4, 9.7, 11.1], "HSE06-D3(BJ)": [8.0, 10.2, 11.5], "ωB97M-V": [8.6, 10.6, 11.8], "spread": [1.3, 1.0, 0.8]}}}, "fastest_reaction_by_r²SCAN+rVV10_at_400_C": {"equation": "OH* + AcOH → OAc* + H₂O", "sort": "condensation of its O–H with the face's O–H group", "lengths_at_its_top_Å": {"O–H, parting": 1.17, "Si–O, parting": 1.78, "H–O, forming": 1.22, "Si–O, forming": 1.84}, "reaction_energy_with_the_by_product_in_the_gas_eV": {"r²SCAN+rVV10": 0.02, "rev-vdW-DF2": 0.08, "optB88-vdW": -0.01, "HSE06-D3(BJ)": 0.03, "ωB97M-V": -0.02, "spread": "0.10 eV"}, "the_same_with_the_product_settled_to_a_lower_form_which_the_rates_do_not_use_eV": {"r²SCAN+rVV10": -0.14, "rev-vdW-DF2": -0.14, "optB88-vdW": -0.2, "HSE06-D3(BJ)": -0.17, "ωB97M-V": -0.16, "spread": "0.06 eV (43%)"}, "desorption_barrier_of_the_by_product_eV": {"r²SCAN+rVV10": 0.55, "rev-vdW-DF2": 0.53, "optB88-vdW": 0.59, "HSE06-D3(BJ)": 0.54, "ωB97M-V": 0.48, "spread": "0.11 eV (20%)"}, "vibrations": "calculated", "log10_prefactor_per_second_at_400_C": 12.3}, "other_reactions": [{"equation": "AcOH → OAc* + H*, by O–H scission, opening one of the face's Si–O bonds", "doubts": ["Its top is the highest structure on the lowest way through all that DFT's search calculated, and may be no true saddle.", "Some of these results are doubtful; see the notes after them."], "r²SCAN+rVV10": {"reaction_energy_eV": -0.92}, "notes_on_the_results": {"doubts": ["At 400 °C its product mostly falls back.", "Its top has no imaginary vibration among the atoms that were moved, so it's very flat, or needs more of the face to move."]}}]}}, "inhibitor_layers": {"oxidised W": {"form": "a layer of C₂H₃O₂ from AcOH, held by O–W bonds, in place of some of the face's OH (AcOH + OH* → C₂H₃O₂* + H₂O)", "doubts": ["Some of these results are doubtful; see the notes after them."], "molecules_in_the_cell": 5, "molecules_per_nm2": 3.4, "height_Å": 2.2, "bonds_to_the_face": {"O–W": {"for_each_molecule": 1.0, "mean_Å": 1.91}}, "hydrogen_bonds": {"the face's O–H to its O": {"for_each_molecule": 0.2, "mean_Å": 1.33}}, "share_of_the_face_hidden_from_above": 0.59, "widest_opening_from_above_Å": 6.4, "widest_opening_with_one_missing_Å": 6.0, "face's_protons_left_in_the_cell": {"O–H": 1}, "energy_of_adding_the_first_eV": {"r²SCAN+rVV10": -0.18, "rev-vdW-DF2": -0.17, "optB88-vdW": -0.26, "HSE06-D3(BJ)": -0.12, "ωB97M-V": -0.18, "spread": "0.14 eV (78%)"}, "loss_by_heat": {"equation": "C₂H₃O₂* + H* → AcOH", "doubts": ["Some of these results are doubtful; see the notes after them."], "reaction_energy_with_the_by_product_in_the_gas_eV": {"r²SCAN+rVV10": 1.48, "rev-vdW-DF2": 1.29, "optB88-vdW": 1.44, "HSE06-D3(BJ)": 1.33, "ωB97M-V": 1.52, "spread": "0.23 eV (16%)"}, "vibrations": "calculated", "log10_rate_per_molecule_per_second": {"r²SCAN+rVV10": [3.9, 6.6, 7.8], "rev-vdW-DF2": [5.4, 7.1, 8.1], "optB88-vdW": [4.3, 6.9, 8.1], "HSE06-D3(BJ)": [4.6, 6.4, 7.5], "ωB97M-V": [3.6, 6.4, 7.7], "spread": [1.8, 0.7, 0.6]}, "notes_on_the_results": {"doubts": ["One of its bonds parts where no saddle was located, so its saddle is that of another stage.", "D3's coefficients for W switch near these structures, by a step of about 0.13 eV for each such atom, so HSE06-D3(BJ)'s values are less sure.", "The step C₂H₃O₂* + H* → AcOH uses up a cell's 1 remaining acidic H, so by itself it can take at most 1 of its 5 molecules, and only thins the layer.", "The layer is crowded, in that its weakest molecule gains 0.4 eV less than a lone one in r²SCAN+rVV10. Any one molecule's loss can relieve that, so a fast loss may only thin the layer."]}}, "loss_by_H₂": {"equation": "C₂H₃O₂* + H₂ → AcOH + H*", "doubts": ["An estimate of a top's vibrations is raised by 0.15 eV at 500 K, which is the median excess of the calculated ones in like losses.", "Some of these results are doubtful; see the notes after them."], "reaction_energy_with_the_by_product_in_the_gas_eV": {"r²SCAN+rVV10": 0.92, "rev-vdW-DF2": 0.79, "optB88-vdW": 0.98, "HSE06-D3(BJ)": 0.57, "ωB97M-V": 0.71, "spread": "0.41 eV (45%)"}, "vibrations": "calculated and estimated", "log10_rate_per_molecule_per_second": {"r²SCAN+rVV10": [-5.8, -3.7, -2.4], "rev-vdW-DF2": [-6.4, -4.2, -2.7], "optB88-vdW": [-6.9, -4.5, -3.0], "HSE06-D3(BJ)": [-5.6, -3.5, -2.2], "ωB97M-V": [-7.2, -4.8, -3.3], "spread": [1.6, 1.3, 1.1]}, "notes_on_the_results": {"doubts": ["A constrained structure stands in for its transition state, so its rate is rough.", "D3's coefficients for W switch near these structures, by a step of about 0.13 eV for each such atom, so HSE06-D3(BJ)'s values are less sure.", "The layer is crowded, in that its weakest molecule gains 0.4 eV less than a lone one in r²SCAN+rVV10. Any one molecule's loss can relieve that, so a fast loss may only thin the layer."]}}, "notes_on_the_results": {"doubts": ["By r²SCAN+rVV10 this form wouldn't be taken up in 100 s at 100 Pa and then stay for a second, between 100 and 300 °C, so the layer may not form.", "The layer that we call full hides 59% of the face, not counting the face's own groups, and has an opening 6.4 Å wide. Molecules in another form might fill that.", "D3's coefficients for W switch near these structures, by a step of about 0.13 eV for each such atom, so HSE06-D3(BJ)'s values are less sure."]}}, "SiO₂": {"form": "a layer of C₂H₃O₂ from AcOH, held by O–Si bonds, in place of some of the face's OH (AcOH + OH* → C₂H₃O₂* + H₂O)", "molecules_in_the_cell": 5, "molecules_per_nm2": 3.4, "height_Å": 2.2, "bonds_to_the_face": {"O–Si": {"for_each_molecule": 1.0, "mean_Å": 1.65}}, "hydrogen_bonds": {"the face's O–H to its O": {"for_each_molecule": 0.2, "mean_Å": 1.73}}, "share_of_the_face_hidden_from_above": 0.6, "widest_opening_from_above_Å": 4.5, "widest_opening_with_one_missing_Å": 7.0, "face's_protons_left_in_the_cell": {"O–H": 1}, "energy_of_adding_the_first_eV": {"r²SCAN+rVV10": -0.14, "rev-vdW-DF2": -0.14, "optB88-vdW": -0.2, "HSE06-D3(BJ)": -0.17, "ωB97M-V": -0.16, "spread": "0.06 eV (43%)"}, "loss_by_heat": {"equation": "C₂H₃O₂* + H* → AcOH", "doubts": ["Some of these results are doubtful; see the notes after them."], "reaction_energy_with_the_by_product_in_the_gas_eV": {"r²SCAN+rVV10": 1.58, "rev-vdW-DF2": 1.35, "optB88-vdW": 1.54, "HSE06-D3(BJ)": 1.57, "ωB97M-V": 1.6, "spread": "0.25 eV (16%)"}, "vibrations": "calculated", "log10_rate_per_molecule_per_second": {"r²SCAN+rVV10": [3.3, 5.9, 7.3], "rev-vdW-DF2": [4.8, 6.9, 8.1], "optB88-vdW": [3.9, 6.5, 7.9], "HSE06-D3(BJ)": [2.8, 5.3, 6.8], "ωB97M-V": [3.3, 5.8, 7.3], "spread": [2.0, 1.6, 1.3]}, "notes_on_the_results": {"doubts": ["The step C₂H₃O₂* + H* → AcOH uses up a cell's 1 remaining acidic H, so by itself it can take at most 1 of its 5 molecules, and only thins the layer.", "The layer is crowded, in that its weakest molecule gains 0.3 eV less than a lone one in r²SCAN+rVV10. Any one molecule's loss can relieve that, so a fast loss may only thin the layer."]}}, "loss_by_H₂": {"equation": "C₂H₃O₂* + H₂ → AcOH + H*", "doubts": ["Some of these results are doubtful; see the notes after them."], "reaction_energy_with_the_by_product_in_the_gas_eV": {"r²SCAN+rVV10": 1.15, "rev-vdW-DF2": 1.04, "optB88-vdW": 1.22, "HSE06-D3(BJ)": 1.04, "ωB97M-V": 1.14, "spread": "0.18 eV (16%)"}, "vibrations": "calculated", "log10_rate_per_molecule_per_second": {"r²SCAN+rVV10": [-12.8, -9.3, -7.0], "rev-vdW-DF2": [-12.8, -9.2, -7.0], "optB88-vdW": [-13.4, -9.7, -7.4], "HSE06-D3(BJ)": [-13.0, -9.4, -7.1], "ωB97M-V": [-14.5, -10.6, -8.1], "spread": [1.7, 1.4, 1.1]}, "notes_on_the_results": {"doubts": ["The layer is crowded, in that its weakest molecule gains 0.3 eV less than a lone one in r²SCAN+rVV10. Any one molecule's loss can relieve that, so a fast loss may only thin the layer."]}}}}, "precursor_on_a_full_layer": {"oxidised W": {"note": "These take the layer as given, though r²SCAN+rVV10 doesn't show it to stay at 250 or 400 or 550 °C.", "cell": "1.46 nm², with 130 atoms in the slab and its layer, 1×1 k-points and a cutoff of 540 eV", "doubts": ["Some of these results are doubtful; see the notes after them."], "whole_molecule": {"held_by": "bonding of its Mo to an inhibitor's O", "shortest_distances_Å": {"its Mo to an inhibitor's O": 2.16}, "height_of_its_Mo_above_the_undisturbed_layer's_highest_heavy_atom_Å": 1.0, "bader_charge_of_the_bound_molecule_e": -0.08, "binding_energy_eV": {"r²SCAN+rVV10": -1.13, "rev-vdW-DF2": -0.97, "optB88-vdW": -1.22, "HSE06-D3(BJ)": -1.31, "spread": "0.34 eV (30%)"}, "vibrations": "estimated", "desorption": {"log10_prefactor_per_second_at_400_C": 18.2, "log10_rate_constant_per_second": {"r²SCAN+rVV10": [8.5, 10.6, 12.0], "rev-vdW-DF2": [10.0, 11.9, 13.0], "optB88-vdW": [7.6, 10.0, 11.5], "HSE06-D3(BJ)": [6.7, 9.3, 10.9], "spread": [3.3, 2.6, 2.1]}}}, "fastest_reaction_by_r²SCAN+rVV10_at_400_C": {"equation": "MoCl₅ → MoCl₄* + Cl*", "doubts": ["Some of these results are doubtful; see the notes after them."], "sort": "scission of its Mo–Cl bond", "lengths_at_its_top_Å": {"Mo–Cl, parting": 2.45, "Mo–O, forming": 2.08, "Cl–W, forming": 2.87}, "reaction_energy_eV": {"r²SCAN+rVV10": -1.36, "rev-vdW-DF2": -1.15, "optB88-vdW": -1.46, "HSE06-D3(BJ)": -1.53, "spread": "0.38 eV (28%)"}, "vibrations": "calculated and estimated", "log10_prefactor_per_second_at_400_C": 13.2, "notes_on_the_results": {"doubts": ["By r²SCAN+rVV10 at 400 °C its product mostly falls back, so its rate rests on the assumed further step, and would be higher if that is quicker."]}}, "other_reactions": [{"equation": "O–H* + MoCl₅ → O–MoCl₄* + HCl", "doubts": ["Some of these results are doubtful; see the notes after them."], "r²SCAN+rVV10": {"reaction_energy_with_the_by_product_in_the_gas_eV": -0.32}, "notes_on_the_results": {"doubts": ["Its saddle wasn't followed down to the reactants and the products.", "Its product has a MoOCl₄ with no bond to the face or the layer. Whether that would stay wasn't calculated.", "The search drew one of the face's own O atoms 2.9 Å up in the products, and the energies include that. No barrier to that was calculated.", "Other bonds changed too, or an inhibitor was pushed up, and the energies include that."]}}], "notes_on_the_results": {"doubts": ["D3's coefficients for W switch near these structures, by a step of about 0.14 eV for each such atom, so HSE06-D3(BJ)'s values are less sure."]}}, "SiO₂": {"note": "These take the layer as given, though r²SCAN+rVV10 doesn't show it to stay at 250 or 400 or 550 °C.", "not_searched": ["The clean face's reaction MoCl₅ → MoCl₄* + Cl* wasn't searched here."], "whole_molecule": {"held_by": "bonding of its Mo to an inhibitor's O", "shortest_distances_Å": {"its Mo to an inhibitor's O": 2.13}, "height_of_its_Mo_above_the_undisturbed_layer's_highest_heavy_atom_Å": 0.5, "bader_charge_of_the_bound_molecule_e": -0.12, "binding_energy_eV": {"r²SCAN+rVV10": -1.18, "rev-vdW-DF2": -0.99, "optB88-vdW": -1.22, "HSE06-D3(BJ)": -1.16, "spread": "0.23 eV (19%)"}, "vibrations": "estimated", "desorption": {"log10_prefactor_per_second_at_400_C": 17.6, "log10_rate_constant_per_second": {"r²SCAN+rVV10": [6.7, 9.2, 10.7], "rev-vdW-DF2": [8.5, 10.6, 11.8], "optB88-vdW": [6.4, 8.9, 10.5], "HSE06-D3(BJ)": [6.9, 9.3, 10.8], "spread": [2.1, 1.7, 1.3]}}}, "other_reactions": [{"equation": "O–H* + MoCl₅ → O–MoCl₄* + HCl", "r²SCAN+rVV10": {"reaction_energy_with_the_by_product_in_the_gas_eV": 0.45}}]}}, "precursor_on_a_layer_with_one_molecule_missing": {"oxidised W": {"note": "These take the layer as given, though r²SCAN+rVV10 doesn't show it to stay at 250 or 400 or 550 °C.", "cell": "1.46 nm², with 125 atoms in the slab and its layer, 1×1 k-points and a cutoff of 540 eV", "doubts": ["Some of these results are doubtful; see the notes after them."], "whole_molecule": {"held_by": "bonding of its Mo to an inhibitor's O", "shortest_distances_Å": {"its Mo to an inhibitor's O": 2.11}, "height_of_its_Mo_above_the_undisturbed_layer's_highest_heavy_atom_Å": 1.1, "bader_charge_of_the_bound_molecule_e": -0.1, "binding_energy_eV": {"r²SCAN+rVV10": -1.09, "rev-vdW-DF2": -0.94, "optB88-vdW": -1.15, "HSE06-D3(BJ)": -1.21, "spread": "0.27 eV (25%)"}, "vibrations": "estimated", "desorption": {"log10_prefactor_per_second_at_400_C": 17.6, "log10_rate_constant_per_second": {"r²SCAN+rVV10": [7.6, 9.8, 11.2], "rev-vdW-DF2": [9.0, 10.9, 12.1], "optB88-vdW": [7.0, 9.4, 10.9], "HSE06-D3(BJ)": [6.4, 8.9, 10.5], "spread": [2.6, 2.0, 1.6]}}}, "other_reactions": [{"equation": "O–H* + MoCl₅ → O–MoCl₄* + HCl", "doubts": ["Some of these results are doubtful; see the notes after them."], "r²SCAN+rVV10": {"reaction_energy_with_the_by_product_in_the_gas_eV": 0.46}, "notes_on_the_results": {"doubts": ["Its saddle wasn't followed down to the reactants and the products.", "Its product has a MoOCl₄ with no bond to the face or the layer. Whether that would stay wasn't calculated.", "In DFT its products didn't keep the equation's bonds while they lay together on the surface, so only their energy apart is given.", "Other bonds changed too, or an inhibitor was pushed up, and the energies include that."]}}, {"equation": "MoCl₅ → MoCl₄* + Cl*", "doubts": ["Its way in between the inhibitors wasn't followed all the way from the gas, and may have a higher point.", "Some of these results are doubtful; see the notes after them."], "notes_on_the_results": {"doubts": ["At 400 °C its product mostly falls back.", "Its saddle wasn't followed down to the reactants and the products."]}}], "notes_on_the_results": {"doubts": ["D3's coefficients for W switch near these structures, by a step of about 0.13 eV for each such atom, so HSE06-D3(BJ)'s values are less sure."]}}, "SiO₂": {"note": "These take the layer as given, though r²SCAN+rVV10 doesn't show it to stay at 250 or 400 or 550 °C.", "not_searched": ["The clean face's reaction MoCl₅ → MoCl₄* + Cl* wasn't searched here."], "whole_molecule": {"held_by": "bonding of its Mo to an inhibitor's O", "shortest_distances_Å": {"its Mo to an inhibitor's O": 2.14}, "height_of_its_Mo_above_the_undisturbed_layer's_highest_heavy_atom_Å": 0.5, "bader_charge_of_the_bound_molecule_e": -0.11, "binding_energy_eV": {"r²SCAN+rVV10": -1.14, "rev-vdW-DF2": -0.94, "optB88-vdW": -1.15, "HSE06-D3(BJ)": -1.1, "spread": "0.21 eV (18%)"}, "vibrations": "estimated", "desorption": {"log10_prefactor_per_second_at_400_C": 17.7, "log10_rate_constant_per_second": {"r²SCAN+rVV10": [6.8, 9.3, 10.8], "rev-vdW-DF2": [8.7, 10.8, 12.0], "optB88-vdW": [6.8, 9.2, 10.8], "HSE06-D3(BJ)": [7.2, 9.6, 11.1], "spread": [1.9, 1.6, 1.2]}}}, "fastest_reaction_by_r²SCAN+rVV10_at_400_C": {"equation": "O–H* + MoCl₅ → O–MoCl₄* + HCl", "sort": "exchange of its Cl with the face's O–H", "lengths_at_its_top_Å": {"O–H, parting": 1.38, "H–Cl, forming": 1.45, "Mo–O, forming": 2.04}, "reaction_energy_with_the_by_product_in_the_gas_eV": {"r²SCAN+rVV10": -0.22, "rev-vdW-DF2": -0.12, "optB88-vdW": -0.33, "HSE06-D3(BJ)": -0.41, "spread": "0.29 eV (132%)"}, "desorption_barrier_of_the_by_product_eV": {"r²SCAN+rVV10": 0.2, "rev-vdW-DF2": 0.21, "optB88-vdW": 0.27, "HSE06-D3(BJ)": 0.22, "spread": "0.07 eV (35%)"}, "vibrations": "calculated and from the clean face and estimated", "log10_prefactor_per_second_at_400_C": 13.2}, "other_reactions": [{"equation": "[C₂H₃O₂]* + MoCl₅ → Cl* + [C₂H₃O₂]MoCl₄, where the inhibitor's group is in square brackets", "doubts": ["Some of these results are doubtful; see the notes after them."], "r²SCAN+rVV10": {"reaction_energy_with_the_by_product_in_the_gas_eV": -0.09}, "notes_on_the_results": {"doubts": ["Its saddle wasn't followed down to the reactants and the products.", "Its saddle is so flat that the precursor's and the reacting atoms' vibrations show no unstable mode, so it may be only a shoulder."]}}]}}, "comparison": {"about": "These are calculated steps on ideal slabs, and no forecast of whether or where a film grows, even where the methods agree. A rule that we built on such steps called 22 of 50 published cases of selective deposition rightly (44%), where always saying “no selectivity” gets 25. What follows comes from the same states as the rates above. The precursor's uptake is how often an empty site gains it for at least a second. Where the bound molecule stays that long, every collision is assumed to count, less any that a calculated saddle before that state turns back. Otherwise it's the collisions times the chance of its likeliest reaction that leaves its central atom there. It has a range where a product can fall back or carry that atom off, or where the whole molecule, if it ignored its neighbours, would fill most sites but leaves within a second, as the further step that uses that state up takes a second or no time. Where r²SCAN+rVV10 has a by-product leave within that second, its calculated exit is the further step, and gives no range. By our own criterion the inhibitor stays where a lone molecule takes the layer's form within 100 s at 100 Pa, and then can't return to the gas within a second. A form that loses an H to a metal, or an acidic one to a bare metallic nitride's N or a metal's adsorbed O (whose hop to the metal is assumed), stays instead unless it's over 0.2 eV uphill in free energy, with that H adsorbed or gone as H₂ at 0.1 Pa, and always where we lack the H's energy. The layer is then taken to be complete, unless heat removes one of its molecules, or takes one over the top of a scission on a metal (other than a β hydrogen's), within a second, which may only thin it, and the precursor then has no rate. Nor has it where a form that wouldn't last crosses such a top, or loses one of two fragments other than H, sooner than it returns to the gas. Otherwise, where no form stays the surface is taken to be clean, though a few molecules may still break there, and where only another form does, whose layer wasn't calculated, the precursor has no rate. A layer is full by our own cut-off on what a further molecule gains, and a missing molecule's site is as it was before the inhibitor came. Further bonds, cross-links and reactions of a molecule's leftover ligands are left out, and only a few sorts of loss were searched. A form that has given off a by-product is assumed not to return, though on a hydroxylated oxide it might, by taking a neighbouring OH's proton.", "the_inhibitor's_fate": {"oxidised W": {"r²SCAN+rVV10": ["reacts too slowly to stay", "reacts too slowly to stay", "reacts too slowly to stay"], "rev-vdW-DF2": ["reacts too slowly to stay", "reacts too slowly to stay", "reacts too slowly to stay"], "optB88-vdW": ["reacts too slowly to stay", "reacts too slowly to stay", "is thinned by heat"], "HSE06-D3(BJ)": ["reacts too slowly to stay", "reacts too slowly to stay", "reacts too slowly to stay"], "ωB97M-V": ["reacts too slowly to stay", "reacts too slowly to stay", "reacts too slowly to stay"]}, "SiO₂": {"r²SCAN+rVV10": ["is thinned by heat", "is thinned by heat", "is thinned by heat"], "rev-vdW-DF2": ["is thinned by heat", "is thinned by heat", "is thinned by heat"], "optB88-vdW": ["is thinned by heat", "is thinned by heat", "is thinned by heat"], "HSE06-D3(BJ)": ["is thinned by heat", "is thinned by heat", "is thinned by heat"], "ωB97M-V": ["is thinned by heat", "is thinned by heat", "is thinned by heat"]}}, "log10_of_the_precursor's_uptake_on_oxidised W_over_that_on_SiO₂": {"without the inhibitor": {"r²SCAN+rVV10": ["-2.5 to 1.0", "-1.7 to 1.6", "-1.3 to 1.6"], "rev-vdW-DF2": ["-2.3 to 1.5", "-1.6 to 1.4", "-1.3 to 1.2"], "optB88-vdW": ["-1.9 to 0.0", "-1.8 to 0.4", "-1.5 to 0.7"], "HSE06-D3(BJ)": ["-2.7 to 0.3", "-2.0 to 1.1", "-1.6 to 1.6"], "spread": [1.5, 1.2, 0.9]}}, "at_400_C": {"the inhibitor": "By r²SCAN+rVV10, on oxidised W the inhibitor reacts too slowly to stay, and on SiO₂ it is thinned by heat. On oxidised W the inhibitor would react in about 10^2.7 s, so a longer dose or a slightly lower barrier would leave some of it. On oxidised W the inhibitor's own barrier is rough, as its top is no saddle. On SiO₂ heat removes a better-held molecule of the layer in about 10^-6 s (C₂H₃O₂* + H* → AcOH, +1.6 eV), but that uses up the acidic H, and so only thins it. What that leaves can differ from the calculated gap.", "without the inhibitor": "By r²SCAN+rVV10, on oxidised W the precursor is taken up by reacting (O–H* + MoCl₅ → O–MoCl₄* + HCl), at about 10^1 s⁻¹, or at about 10^4 s⁻¹ if the product of another path (MoCl₅ → MoCl₄* + Cl*), which can fall back, is used up at once. On oxidised W that reaction may have an easier way than the one that is given, so the rate may be too low. On SiO₂ the precursor is taken up by reacting (O–H* + MoCl₅ → O–MoCl₄* + HCl), at about 10^2 s⁻¹. On SiO₂ that reaction may have an easier way than the one that is given, so the rate may be too low. Its calculated uptake is left undecided between the two by all 4 methods. It's over 1 s⁻¹ on both by r²SCAN+rVV10, optB88-vdW and HSE06-D3(BJ)."}}}